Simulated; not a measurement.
{"formula": "FrAmBr6", "space_group": "R-3m", "property": "refractive index and optical absorption", "method": {"name": "r²SCAN+rVV10 by independent particles, moved to HSE06's gap, without excitons, local fields, phonons or spin–orbit coupling", "program": "dft", "known_error": "We have no test on magnets, and in our tests on 54 other crystals with direct gaps over 1.2 eV, it missed the refractive index measured below the gap by 3% on average."}, "notes": ["Spin–orbit coupling, which is left out, splits a partly filled f shell, and may change the gap and this spectrum markedly.", "The onsets share the error of HSE06's gap. We have no test on such magnets, and in our tests on four magnetic dioxides of actinides HSE06 missed the measured gap by 0.3 eV on average.", "The remaining notes are on the crystal's structure and ground state.", "Nearly all the compounds of Am and Fr from which the hull is built are copies of like elements' compounds, so a missing competing phase is likelier than usual.", "A partly filled 5f shell has several states in r²SCAN, and a calculation can end in one that is up to 0.1 eV per atom above the lowest, with another gap and another ranking of the magnetic orders. In our tests against measurement, r²SCAN bound trivalent americium too weakly, by about 0.8 eV for each Am atom, and tetravalent by 0.4. So it can make americium divalent where it really isn't.", "The ground state's moments on americium are the spins alone, without the orbital moments that spin–orbit coupling brings. In trivalent americium, the usual kind, the orbital moment cancels the spin, so americium may really have no moment.", "r²SCAN puts the filled 5f levels of americium too high and the empty ones too low, so the real gap may be much wider than r²SCAN's, as it was by 1.5 to 2 eV in our tests of three dioxides.", "The ground state's two gaps alone don't show whether spin–orbit coupling has inverted the bands.", "r²SCAN+rVV10 can choose the wrong magnetic order, or give one to a crystal that really has none."], "caution": "Some of these results are doubtful; see the notes after them.", "structure": {"cell": {"a": 10.439, "c": 9.413}, "sites": [["Fr", "3a", 0, 0, 0], ["Am", "3b", 0, 0, 0.5], ["Br", "18h", 0.1215, 0.8785, 0.6664]], "relaxed_in": "r²SCAN+rVV10", "starting_structure": "a guess, made by putting other elements into another crystal's structure, with its cell estimated from like compounds, by learned potentials and a fit to DFT's volumes"}, "values": {"refractive_index_at_long_wavelengths": 2.51, "electronic_permittivity": 6.28, "refractive_index_at_589_nm": 2.09, "refractive_index_at_589_nm_by_polarisation": {"across c": 2.04, "along c": 2.21}, "birefringence_at_long_wavelengths": 0.075, "birefringence_at_589_nm": 0.254, "abbe_number": null, "onset_of_direct_absorption_at_1_per_μm_eV": 0.93, "onset_above_band_gap_eV": 0.26, "onset_of_direct_absorption_at_10_per_μm_eV": 1.31, "direct_absorption_at_589_nm_per_μm": 23, "efficiency_of_an_ideal_solar_cell_0.5_μm_thick_by_direct_absorption_percent": 17.9}, "ground_state": {"method": "r²SCAN+rVV10", "program": "dft", "energy_above_hull_meV_per_atom": 134, "magnetic_order": "antiferromagnetic"}, "notes_on_the_results": {"notes": ["Every transition is moved up by 0.54 eV, which makes the least direct gap 0.82 eV, as in HSE06. The band gap in HSE06 is 0.66 eV, and without phonons nothing is absorbed between the two.", "The transition across r²SCAN+rVV10's least direct gap is forbidden or nearly so: its Kane energy 2|p|²/m is under 0.01 eV. No transition at that point up to 3.0 eV higher has a mean Kane energy of 1 eV.", "Some polarisation reaches 1 per μm at 0.89 eV, and at 1.25 eV all of them do, a spread of 0.36 eV. By axis, it is first reached at 0.90 eV across c and 1.25 eV along c.", "Up to 8 eV, the mean ε₂, smoothed by 0.1 eV, has 5 peaks, of which the lowest in energy and the most prominent are 5.4 at 1.5 eV, 3.8 at 2.8 eV, 2.8 at 6.1 eV and 2.6 at 7.5 eV.", "Light of 589 nm lies above the direct gap, so the index there is the real part of a complex one, which we haven't tested and which can change fast with the wavelength. The mean index doesn't rise from 656 nm to 486, where it is 2.21 and 1.84, so it has no Abbe number.", "Sunlight (AM1.5G) offers 61.1 mA/cm² above the band gap of 0.66 eV, of which a film 500 nm thick on a mirror, with no reflection at its front, absorbs 50.3 by direct transitions. With only the radiative loss of a perfect absorber with that gap, a film's efficiency would be 17.9%. That is as uncertain as the absorption near the edge.", "The shift exceeds the gap that it corrects, so the strength of the absorption near the edge is uncertain. Where that absorption is strong, the index is uncertain too, even at long wavelengths. In a magnet one shift for all transitions is crude, and those within an ion's own shell, which colour many such crystals, are missing. Its magnetic order, with its orbitals, has less symmetry than the given structure, and so adds to any difference between polarisations. Domains, or warmth, would average that part out. With Am, spin–orbit coupling could lower the edge by anything from almost nothing to about 1.2 eV, and no value from this spectrum is corrected for that. If p, d or f levels of Am form a band edge, spin–orbit coupling mixes them, which can brighten a weak or forbidden transition, though not one that parity forbids, and can shrink the spread between polarisations. r²SCAN+rVV10 misplaces the f levels of Am, so the transitions from or to them are unreliable.", "The order of its spins splits polarisations that the given structure makes alike, so the spread of the onsets is unsure, and the birefringence may owe something to that order.", "The remaining notes are on the crystal's structure and ground state.", "In its magnetic order, a distortion strains the crystal by up to 0.8% and shifts atoms by up to 0.04 Å, which is averaged out in the structure that is given."]}, "run_times": {"this_property": ["HSE06 single point with band energies, 4 runs (16 atoms, 8 k-points, spin-polarised): from 6.8 min (bands at 6 k-points) to 13 min (bands at 11 k-points) on 32 vCPUs (Intel Xeon), summing to 36 min.", "PBEsol+U single point, 3 runs (16 atoms, 6 k-points, spin-polarised): 26 to 51 s each on 4 vCPUs (Intel Xeon), summing to 1.7 min.", "PBEsol+U search for the lowest filling of the orbitals (16 atoms, 6 k-points, spin-polarised, light settings): 2.7 min on 4 vCPUs (Intel Xeon).", "r²SCAN+rVV10 single point with independent-particle optics, 2 runs (16 atoms, 72 k-points, spin-polarised): 86 s (1 k-point for the optics, 46 empty bands) and 15 min (124 empty bands, k·p interpolation between the k-points) on 16 vCPUs.", "Together these used 24 vCPU-hours."]}}